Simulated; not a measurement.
{"formula": "Sr2Pd4SnSi3", "space_group": "P-4m2", "property": "relaxed structure and formation energy", "method": {"name": "r²SCAN", "program": "dft", "known_error": "On alloys and other crystals with few anions or none in our tests, it missed measured formation enthalpies by 0.05 eV per atom and volumes by 1.5% on average. Its competing phases and elements may have used any of our builds. Put on one zero, their energies agreed within 0.13 meV per atom in nine of ten, but about one magnetic run in fifty ended in another state."}, "notes": ["A learned potential took the relaxation's first steps, and DFT finished it. No distortion of lower symmetry was looked for, except any that an order of spins or orbitals brings, so the crystal may be unstable against one.", "The values with spin–orbit coupling rest on a further run, with no atom moved. All the others leave it out.", "The hull is built from a list of measured and predicted phases of these elements, in the same method. Most of those were relaxed by a learned potential and then loosely by DFT, which in a few left the potential's cell as it was.", "In our tests the cohesive energies of 22 transition metals missed by 0.4 eV per atom on average, and a compound carries its elements' errors in proportion.", "The states at the Fermi level are averaged over about 0.1 eV.", "A label such as Pd1 counts that element's sites, in the structure's order.", "Our list of phases has no other structure of this formula, so none was compared.", "r²SCAN puts grey tin, the reference for Sn, about 0.1 eV per atom too far below white tin, the metal (against the real difference in Mehl et al., arXiv:2010.07168). So a metal's formation energy can be about 0.1 eV too high for each Sn atom, as our fit to measured intermetallics also finds, with a wide scatter. That changes its energy above the hull only where elemental Sn is a competing phase."], "values": {"formation_energy_eV_per_atom": -0.717, "energy_above_hull_meV_per_atom": 45, "cohesive_energy_eV_per_atom": 4.44, "band_gap_eV": 0.0, "states_at_fermi_level_per_eV_per_atom": 0.44, "unenhanced_sommerfeld_coefficient_mJ_per_K2_per_mol_of_atoms": 1.03, "density_g_per_cm3": 6.81, "volume_Å3_per_atom": 19.6, "magnetic_order": "none", "formation_energy_with_spin_orbit_eV_per_atom": -0.715, "band_gap_with_spin_orbit_eV": 0.0, "states_at_fermi_level_with_spin_orbit_per_eV_per_atom": 0.44, "dimensions_of_bonding": 3, "is_polar": false, "nearest_neighbours_Å": {"Pd–Si": 2.47, "Pd–Sn": 2.65, "Sr–Pd": 3.28}, "neighbours": {"Sr": "8 Pd (4 at 3.28 and 4 at 3.33 Å), 6 Si (4 at 3.35 and 2 at 3.43 Å) and 2 Sn at 3.43 Å [1 more Si at 3.72 Å]", "Pd1 and Pd2": "4 Si at 2.48 Å, 4 Pd at 3.07 Å and 4 Sr at 3.33 Å", "Pd3": "3 Si (1 at 2.47 and 2 at 2.65 Å), 2 Sn at 2.65 Å and 4 Sr at 3.28 Å", "Sn": "4 Pd at 2.65 Å, 4 Si at 3.07 Å and 4 Sr at 3.43 Å [distorted cuboctahedron]", "Si1": "4 Pd at 2.65 Å, 4 Sn at 3.07 Å and 4 Sr at 3.43 Å [distorted cuboctahedron]", "Si2": "5 Pd (1 at 2.47 and 4 at 2.48 Å) and 4 Sr at 3.35 Å [1 more Sr at 3.72 Å]"}, "shortest_distances_of_other_pairs_Å": {"Si–Si": 3.89}, "lowest_mixture_of_other_formulas": [{"formula": "SrPd2Si2", "space_group": "I4/mmm", "share_of_atoms": 0.5, "formation_energy_eV_per_atom": -0.763, "structure_is_from": "the Materials Project"}, {"formula": "SrPd2SnSi", "space_group": "P4/nmm", "share_of_atoms": 0.5, "formation_energy_eV_per_atom": -0.76, "structure_is_by_analogy": true}], "energy_above_that_mixture_meV_per_atom": 45}, "structure": {"cell": {"a": 4.348, "c": 10.37}, "sites": [["Sr", "2g", 0, 0.5, 0.2439], ["Pd", "1a", 0, 0, 0], ["Pd", "1b", 0.5, 0.5, 0], ["Pd", "2g", 0, 0.5, 0.6468], ["Sn", "1c", 0.5, 0.5, 0.5], ["Si", "1d", 0, 0, 0.5], ["Si", "2g", 0, 0.5, 0.885]], "relaxed_in": "r²SCAN", "before_relaxation": {"source": "a calculated one from the Alexandria database", "space_group": "P-4m2", "cell": {"a": 4.376, "c": 10.443}, "sites": [["Sr", "2g", 0, 0.5, 0.2436], ["Pd", "1a", 0, 0, 0], ["Pd", "1b", 0.5, 0.5, 0], ["Pd", "2g", 0, 0.5, 0.6477], ["Sn", "1c", 0.5, 0.5, 0.5], ["Si", "1d", 0, 0, 0.5], ["Si", "2g", 0, 0.5, 0.8856]]}}, "notes_on_the_results": {"notes": ["The formation energy is relative to fcc Sr (ferromagnetic in r²SCAN, unlike the real metal; the moments lower that metal by about 8 meV per Sr atom), fcc Pd (ferromagnetic in r²SCAN, unlike the real metal; the moments lower that metal by about 10 meV per Pd atom), grey Sn and diamond Si.", "No lower state came from starting with parallel spins."]}, "run_times": {"relaxation_and_ground_state": ["The learned potential PET-MAD, first guess at the structure, which DFT may not use (10 atoms): 14 s on 4 vCPUs (AMD EPYC).", "r²SCAN single point, 5 runs (10 atoms): from 12 s (192 k-points, light settings) to 23 s (432 k-points) on 4 vCPUs (AMD EPYC), summing to 92 s.", "r²SCAN relaxation (10 atoms, 196 k-points, 5 steps): 24 s on 4 vCPUs (AMD EPYC).", "r²SCAN relaxation (10 atoms, 432 k-points, 4 steps): 13 s on 16 vCPUs (AMD EPYC).", "r²SCAN single point with band energies (10 atoms, 256 k-points, bands at 115 k-points): 14 s on 16 vCPUs (AMD EPYC).", "r²SCAN single point with density of states (10 atoms, 147 k-points, 1,176-point k-mesh for the density of states): 9 s on 16 vCPUs (AMD EPYC).", "r²SCAN+SOC single point with density of states (10 atoms, 147 k-points, 1,176-point k-mesh for the density of states): 35 s on 16 vCPUs (AMD EPYC).", "Together these used 28 vCPU-minutes."]}}